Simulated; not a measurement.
{"formula": "Cd5OS4", "space_group": "I-4m2", "property": "point defect", "of": {"defect": "N on S's site", "site": ["S", "4f", 0, 0.5, 0.6627]}, "method": {"name": "r²SCAN supercell at one k-point, searched from several starting structures in PBEsol, corrected for its size, and set against HSE06's band edges", "program": "VASP 6.6.1, with our DFT code for the band edges and the permittivity, and pydefect 0.10.1 for the correction", "known_error": "Twenty-four acceptors' levels were 0.26 eV from measured ones on average, and mostly too deep; formation energies were 0.5 eV off for Schottky and Frenkel pairs, nearly all in halides, and a like calculation of neutral oxygen vacancies was 0.8 eV off."}, "notes": ["N₂ and O₂ are taken as no richer than at 1000 K and 1 bar, and all else is at 0 K.", "The remaining notes are on the crystal's structure and ground state.", "The gap of an oxide of Zn, Cd, In or tetravalent Sn in r²SCAN is often half the real one."], "caution": "Some of these results are doubtful; see the notes after them.", "structure": {"cell": {"a": 4.093, "c": 27.639}, "sites": [["Cd", "2a", 0, 0, 0], ["Cd", "4e", 0, 0, 0.2165], ["Cd", "4e", 0, 0, 0.3913], ["O", "2c", 0, 0.5, 0.25], ["S", "4f", 0, 0.5, 0.0543], ["S", "4f", 0, 0.5, 0.6627]], "relaxed_in": "r²SCAN", "starting_structure": "a calculated one, made by putting other elements into a structure from the Materials Project or the Crystallography Open Database and relaxing it with the learned potential PET-OMat"}, "values": {"host_band_gap_eV": 1.74, "stable_charges": [0, -1], "transition_levels": [{"charges": "0/-1", "above_valence_band_eV": 0.81, "below_conduction_band_eV": 0.93}], "formation_energy_with_fermi_level_at_valence_band_top_eV": {"+1": 3.96, "0": 3.3, "-1": 4.11}, "formation_energy_with_fermi_level_in_mid_gap_eV": 3.24, "growth_for_these_energies": {"favours_the_defect": "most", "chemical_potentials_from_elements_at_0_K_eV": {"N": -1.03, "S": -1.62}, "in_equilibrium_with": ["the phases into which the crystal would decompose, in its place", "elemental Cd", "N₂ gas at 1000 K and 1 bar", "solid CdS from the Materials Project"]}, "unpaired_electrons": {"0": 1, "-1": 0}, "capture_of_a_carrier": {"charge_before": 0, "captures": "electron", "zero_phonon_line_eV": 0.93, "relaxation_energy_eV": 0.45, "mean_phonon_energy_meV": 31, "huang_rhys_factor": 14.3, "classical_barrier_to_nonradiative_capture_eV": 0.13, "emission_peak_if_radiative_eV": 0.48, "emission_width_at_300_K_eV": 0.38}}, "ground_state": {"method": "r²SCAN", "program": "our DFT code", "energy_above_hull_meV_per_atom": 48, "magnetic_order": "none"}, "notes_on_the_results": {"notes": ["Charges from +1 to −1 were calculated, in a supercell of 90 atoms whose images lie 12.3 Å apart. There, at one mean-value k-point, away from Γ, VASP relaxed ten defect structures with PBEsol, and then, with r²SCAN, the best at each charge that the defect held. A relaxation stops, often at its first step in the second functional, once it is predicted to gain under 4 meV more in the first or 8 meV in the second, and that gain is counted. One that runs out of steps may have up to 50 meV left. The size correction (after Kumagai and Oba) uses a static permittivity of 9.7 to 10.2 by axis. Of two sites it is on the one that is lowest at a charge of −1, by 0.05 eV in PBEsol. Its other charges were started only there, and on another site its levels may differ.", "Aligned by the mean electrostatic potential, HSE06's valence-band top lies 0.40 eV below r²SCAN's, and its conduction-band bottom 0.18 eV above r²SCAN's, whose gap is 1.16 eV with the supercell's settings. Unless it is said below, a deep level stays put while those edges move, so its depth changes by that edge's shift.", "At a charge of −1, it has 4 Cd at 2.17 Å, where S had 4 Cd at 2.53 Å. At a charge of 0, with one unpaired electron and 65% of the atoms' spin on one N, it has 4 Cd at 2.21 to 2.31 Å, where S had 4 Cd at 2.53 Å.", "These energies put the crystal 48 meV per atom above its competing phases of other formulas, so it is taken as level with them, which narrows the chemical potentials' range or fixes them.", "At a charge of 0 the defect can capture an electron from the conduction-band bottom, which frees 0.93 eV. The atoms then move, by 3.3 amu^½ Å in mass-weighted distance, and give 0.45 eV to phonons, so the emission peaks at 0.48 eV. Of that relaxation, 0.12 eV is the correction for the cell's size, mostly for the ions' polarisation beyond it. The motion and its forces are only those within the cell. By the forces that set off that motion, the phonons' mean energy is 31 meV, and so the Huang–Rhys factor is 14. That makes the band 0.28 eV wide at half its height in the cold, and 0.38 eV at 300 K. The two states' parabolas cross 0.13 eV up, which is the classical barrier to capture without light. Any error in HSE06's gap passes into these energies. Stiff modes rule the phonons' mean energy, so the Huang–Rhys factor is a lower bound. In our tests in GaN, this method's emission peaks were 0.15 to 0.9 eV too low.", "At a charge of +1, where it isn't stable, the last carriers may be the band's own, which only so small a cell holds near the defect. Only the nearest neighbours are listed, so longer bonds may be left out."]}, "run_times": {"this_property": ["Our DFT code, r²SCAN single point (10 atoms, 49 k-points): 9 s on 4 vCPUs (AMD EPYC).", "Our DFT code, HSE06 single point with band energies (10 atoms, 81 k-points, bands at 1 k-point): 65 s on 16 vCPUs (AMD EPYC).", "Our DFT code, r²SCAN single point with band energies (10 atoms, 147 k-points, bands at 4 k-points): 14 s on 4 vCPUs (AMD EPYC).", "Our DFT code, r²SCAN DFPT Γ-point phonons, permittivity and Born charges with their ground state (10 atoms, 128 k-points, further k-points of its own for the field's response): 92 s on 16 vCPUs (AMD EPYC).", "pydefect, finite-size charge corrections, 13 runs: 2 to 3 s each on 4 vCPUs (AMD EPYC), summing to 35 s.", "Its runs, timed or not, include those on the perfect crystal, and any on an element, but not those behind its hull of competing phases."]}}